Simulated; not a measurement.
{"formula": "Gd7LuO12", "space_group": "I2_12_12_1", "property": "lattice thermal conductivity", "of": {"temperature_K": 600}, "method": {"name": "the phonons' Boltzmann equation with three-phonon, four-phonon and isotope scattering but none by spins, and wave-like tunnelling between branches, on forces from r²SCAN", "program": "The DFT code, phono3py 4.13 and FourPhonon 1.3, with our own scripts for the force constants", "known_error": "In our test of r²SCAN near 300 K on 44 crystals that are bonded in three dimensions, it lay typically 13% above single crystals' measured values and 50% above polycrystals', and one in ten was off by a factor of 2. None of those was a metal or a magnet, or held hydrogen."}, "notes": ["Gd and Lu are ordered here on sites with like surroundings, over which a real sample may mix them at random. The conductivity is the ordered model's. Scattering by disorder is left out, so the disordered alloy's may be several times lower, above all where it mixes unlike masses.", "The conductivity is a mean over directions, for the perfect lattice as it is at 0 K, whether or not that survives to this temperature.", "The force constants were fitted to the forces in 70 randomly displaced supercells, with Born charges found by perturbation theory with PBEsol, on the crystal as relaxed in that.", "The forces are those of the ferrimagnetic state that was calculated, at 0 K. Heat that the spins carry is left out, and so is their scattering of phonons. That scattering would lower the lattice's part, above all where the spins are disordered. In our test at 300 K, MnF₂, MnO and MnTe, and NiO and Fe₂O₃ with a U, came out at 0.7 to 1.4 times their measured conductivities, but Cr₂O₃ at 3.4 times.", "The strongest bonds set the cubic forces' share, which says little of a loosely held atom.", "The carriers' medians are weighted by the heat that each mode carries, and that of the free path needn't be the product of the other two. These medians follow whichever modes still carry the heat, so more scattering can raise them.", "Branches are counted from the lowest at each wavevector.", "The phonons' mesh has 250 wavevectors, and a listed mode's share of the heat is that of all its equivalent wavevectors together. The modes nearest Γ also stand for the longer waves that the mesh misses, so their shares, and those of the lowest frequencies, depend on the mesh.", "Tunnelling between branches is in the conductivity, and is left out of the shares of the heat and of the medians.", "An element's sites are numbered in the order in which the structure lists them.", "The heat capacity and the diffusivity too are the vibrations' alone.", "Wavevectors q are in the reciprocal axes of the conventional cell.", "The remaining notes are on the crystal's structure and ground state.", "The gap in r²SCAN is typically 20 to 30% too narrow, by our tests.", "r²SCAN can choose the wrong magnetic order, or give one to a crystal that really has none."], "values": {"conductivity_W_per_m_K": 4.8, "conductivity_by_axis_W_per_m_K": {"a": 4.8, "b": 4.9, "c": 4.7}, "isotopically_pure_conductivity_W_per_m_K": 4.8, "conductivity_in_100_nm_grains_W_per_m_K": 3.2, "conductivity_by_axis_within_one_100_nm_grain_W_per_m_K": {"a": 3.2, "b": 3.2, "c": 3.1}, "frequency_below_which_heat_is_carried_in_100_nm_grains_cm-1": {"50%": 56, "90%": 131}, "percent_of_heat_by_the_lowest_three_branches_in_100_nm_grains": 61, "lattice_thermal_diffusivity_mm2_per_s": 1.9, "isochoric_heat_capacity_MJ_per_m3_K": 2.54, "heat_carriers": {"median_free_path_nm": 62, "median_speed_km_per_s": 2.6, "median_lifetime_ps": 20, "percent_of_heat_capacity_that_carries_half_the_heat": 0.43}, "frequency_below_which_heat_is_carried_cm-1": {"50%": 46, "90%": 106}, "percent_of_heat_by_frequency_cm-1": {"0 to 40": 40, "40 to 60": 29, "60 to 80": 15, "80 to 100": 4, "100 to 120": 4, "120 to 140": 3, "over 140": 4}, "percent_of_heat_by_branch": {"1": 27, "2": 23, "3": 24, "4": 4, "5": 1, "6": 3, "7 to 120": 17}, "modes_that_carry_the_most_heat": [{"branch": 3, "at": "q = (0, 0, 1/5)", "equivalent_wavevectors": 2, "frequency_cm-1": 32, "speed_km_per_s": 5.1, "lifetime_ps": 51, "percent_of_heat": 3.3}, {"branch": 3, "at": "q = (0, 1/5, 0)", "equivalent_wavevectors": 2, "frequency_cm-1": 32, "speed_km_per_s": 5.1, "lifetime_ps": 49, "percent_of_heat": 3.2}, {"branch": 3, "at": "q = (1/5, 0, 0)", "equivalent_wavevectors": 2, "frequency_cm-1": 32, "speed_km_per_s": 5.1, "lifetime_ps": 48, "percent_of_heat": 3.1}, {"branch": 3, "at": "q = (1/5, 1/5, 1/5)", "equivalent_wavevectors": 8, "frequency_cm-1": 58, "speed_km_per_s": 5.1, "lifetime_ps": 14, "percent_of_heat": 2.8}, {"branch": 3, "at": "q = (1/5, 1/5, 0)", "equivalent_wavevectors": 4, "frequency_cm-1": 47, "speed_km_per_s": 5.1, "lifetime_ps": 22, "percent_of_heat": 2.5}, {"branch": 3, "at": "q = (0, 1/5, 1/5)", "equivalent_wavevectors": 4, "frequency_cm-1": 46, "speed_km_per_s": 5.1, "lifetime_ps": 22, "percent_of_heat": 2.5}, {"branch": 3, "at": "q = (1/5, 0, 1/5)", "equivalent_wavevectors": 4, "frequency_cm-1": 46, "speed_km_per_s": 5.1, "lifetime_ps": 21, "percent_of_heat": 2.4}, {"branch": 1, "at": "q = (1/5, 0, 1/5)", "equivalent_wavevectors": 4, "frequency_cm-1": 22, "speed_km_per_s": 2.4, "lifetime_ps": 82, "percent_of_heat": 2.1}], "heat_capacity_weighted_anharmonic_linewidth_percent_of_frequency": 3.6, "cubic_forces_at_classical_thermal_displacements_percent_of_harmonic": 21, "four_phonon_percent_of_heat_carrying_phonons_scattering": 5, "tunnelling_percent_of_conductivity": 18}, "structure": {"cell": {"a": 10.739, "b": 10.742, "c": 10.755}, "sites": [["Gd", "4a", 0.0312, 0, 0.25], ["Gd", "4b", 0.25, 0.4706, 0], ["Gd", "4b", 0.25, 0.9683, 0], ["Gd", "4c", 0, 0.25, 0.0297], ["Gd", "4c", 0, 0.25, 0.5332], ["Gd", "8d", 0.2471, 0.2494, 0.7518], ["Lu", "4a", 0.5324, 0, 0.25], ["O", "8d", 0.1049, 0.3543, 0.877], ["O", "8d", 0.1107, 0.1518, 0.3794], ["O", "8d", 0.1169, 0.1055, 0.6537], ["O", "8d", 0.1215, 0.3906, 0.1502], ["O", "8d", 0.1498, 0.38, 0.6121], ["O", "8d", 0.1508, 0.1209, 0.1084]], "relaxed_in": "r²SCAN", "starting_structure": "a guess, made by putting other elements into another crystal's structure, and relaxing or resizing it with learned potentials"}, "ground_state": {"method": "r²SCAN", "program": "dft", "energy_above_hull_meV_per_atom": 4, "magnetic_order": "ferrimagnetic"}, "notes_on_the_results": {"notes": ["The conductivity would be 4% higher without four-phonon scattering, and unchanged in the relaxation-time approximation.", "Our own correction for the longest sound waves, which phono3py's mesh samples poorly, gives 13% of the conductivity.", "The grains' walls are taken to scatter every phonon. The conductivity in grains includes 0.85 W/(m K) of tunnelling, which was calculated again with the walls' scattering added to the modes' widths. The values by axis within one grain include tunnelling.", "Tunnelling isn't calculated again for the mean values without four-phonon scattering and with one isotope of each element, but is held at 0.84 W/(m K).", "By the fitted force constants, the lowest optical mode at Γ is 79 cm⁻¹, with 92% of its kinetic energy on Gd (71% on Gd6); and the lowest mode of the waves that double the cell, at q = (0, 1/2, 1/2), is 51 cm⁻¹, with 80% of its kinetic energy on Gd (26% on Gd6 and 20% on Gd4) and 10% on O. A mode can be low because its atoms are heavy, so these shares needn't show which atom is held most loosely.", "A separate calculation of its harmonic spectrum, by frozen waves, found no imaginary mode at its own wavevectors."]}, "run_times": {"this_property": ["Drawing of randomly displaced supercells: 10 s on 4 vCPUs (Intel Xeon).", "r²SCAN single point, 74 runs (spin-polarised): from 40 s (120 atoms, 2 k-points) to 4.9 min (200 atoms, 4 k-points) on 16 vCPUs (AMD EPYC), summing to 2.9 h.", "PBEsol single point, 2 runs (40 atoms, spin-polarised): 29 s (3×3×3 k-mesh) and 58 s (72 k-points) on 16 vCPUs (AMD EPYC).", "PBEsol relaxation (40 atoms, 3×3×3 k-mesh, spin-polarised, 6 steps): 51 s on 16 vCPUs (AMD EPYC).", "PBEsol single point with band energies, 2 runs (40 atoms, 72 k-points, spin-polarised): 70 s (bands at 8 k-points) and 2.1 min (bands at 38 k-points) on 16 vCPUs (AMD EPYC).", "PBEsol DFPT permittivity and Born charges with their ground state (40 atoms, 3×3×3 k-mesh, further k-points of its own for the field's response, spin-polarised): 3.1 min on 16 vCPUs (AMD EPYC).", "phono3py and FourPhonon, phonon Boltzmann transport with three-phonon scattering and randomly sampled four-phonon processes, after a fit of force constants to given forces (40 atoms, 250 three-phonon q-points): 24 min on 16 vCPUs (AMD EPYC).", "Together these used 55 vCPU-hours."]}}